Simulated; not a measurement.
{"formula": "K2YNb5O15", "space_group": "P4/mbm", "property": "spin–orbit splittings at the band edges", "method": {"name": "r²SCAN with spin–orbit coupling", "program": "dft", "known_error": "In our tests on 11 semiconductors with no atom heavier than tellurium, r²SCAN's split-off energies were typically 5% under the measured ones (in Carrier and Wei, arXiv:cond-mat/0403409), while its gaps are usually too narrow, and its spin splittings have had only one test against measurement (Sakano et al., arXiv:1205.3005)."}, "notes": ["The bands, and so the gap, were made self-consistent with spin–orbit coupling, with no atom moved.", "The crystal has an inversion, which with time reversal keeps every level twofold, so no band's spins are split.", "Coordinates of k are in the reciprocal axes of the conventional cell.", "The remaining notes are on the crystal's structure and ground state.", "The gap in r²SCAN is typically 20 to 30% too narrow, by our tests."], "values": {"r²SCAN_gap_without_the_coupling_eV": 2.39, "r²SCAN_gap_with_the_coupling_eV": 2.38, "valence_top_at": "near k = (0.29, 0.29, 0.5)", "conduction_bottom_at": "near k = (0.25, 0.25, 0)", "valence_spin_splitting_meV": 0, "valence_spin_splitting_coefficient_α_eV_Å": 0, "conduction_spin_splitting_meV": 0, "conduction_spin_splitting_coefficient_α_eV_Å": 0}, "structure": {"cell": {"a": 12.556, "c": 3.901}, "sites": [["K", "4g", 0.1703, 0.6703, 0], ["Y", "2a", 0, 0, 0], ["Nb", "2c", 0, 0.5, 0.5], ["Nb", "8j", 0.0764, 0.2124, 0.5], ["O", "2d", 0, 0.5, 0], ["O", "4h", 0.283, 0.783, 0.5], ["O", "8i", 0.0774, 0.1871, 0], ["O", "8j", 0.0017, 0.658, 0.5], ["O", "8j", 0.0592, 0.8688, 0.5]], "relaxed_in": "r²SCAN", "starting_structure": "a calculated one from the Materials Cloud three-dimensional crystals database, as copied in the data set Massive Atomic Diversity"}, "ground_state": {"method": "r²SCAN", "program": "dft", "energy_above_hull_meV_per_atom": 33, "magnetic_order": "none"}, "notes_on_the_results": {"notes": ["Without the coupling, neither edge is a threefold level that lies clear of the other bands, so no split-off energy is given.", "The remaining notes are on the crystal's structure and ground state.", "Another structure of this formula, one from the Materials Project in space group Cmmm, lies 17 meV per atom below the crystal."]}, "run_times": {"this_property": ["r²SCAN+SOC single point with band energies (46 atoms, 16 k-points, with a search for the band edges over many further k-points): 85 s on 16 vCPUs (Intel Xeon)."]}}